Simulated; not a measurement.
{"formula": "Te2SeO7", "space_group": "Pmn2_1", "property": "quasiparticle band gap", "method": {"name": "G₀W₀ from r²SCAN, without phonons or spin–orbit coupling, but for the values that name the coupling", "program": "dft", "known_error": "In our tests on 25 oxides such as SnO₂, CaO and LaAlO₃, G₀W₀ from r²SCAN missed 12 measured band gaps by 0.4 eV on average, either way, and lay 0.3 above 13 edges of absorption."}, "notes": ["For the gap with spin–orbit coupling, each band edge is moved as the coupling moves it in r²SCAN.", "Excitons absorb light below this gap: by some tens of meV in a covalent semiconductor, by up to several tenths of an eV in an oxide, and by 1 to 4 eV where molecular ions or separate groups, such as NO₂⁻ or VO₄³⁻, hold them.", "The DFT code gives the quasiparticle levels, and our own scripts extrapolate them in plane waves and k-points and interpolate them onto a denser mesh of k-points.", "Coordinates of k are in the reciprocal axes of the conventional cell."], "structure": {"cell": {"a": 8.577, "b": 7.371, "c": 4.768}, "sites": [["Te", "4b", 0.2062, 0.1709, 0], ["Se", "2a", 0, 0.4595, 0.4315], ["O", "2a", 0, 0.103, 0.1293], ["O", "2a", 0, 0.3027, 0.6792], ["O", "2a", 0, 0.6649, 0.5561], ["O", "4b", 0.1588, 0.431, 0.2363], ["O", "4b", 0.2147, 0.9165, 0.8469]], "relaxed_in": "r²SCAN+rVV10", "starting_structure": "a calculated one from the Open Quantum Materials Database"}, "values": {"band_gap_eV": 5.23, "gap_type": "indirect", "valence_top_at": "zone-boundary point k = (0, 0.5, 0)", "conduction_bottom_at": "zone-boundary point k = (0, 0.5, 0.5)", "least_direct_gap_eV": 5.38, "least_direct_gap_at": "zone-boundary point k = (0, 0.5, 0)", "numerical_error_eV": 0.07, "quasiparticle_weight_at_valence_top": 0.78, "quasiparticle_weight_at_conduction_bottom": 0.81, "gap_between_the_same_states_in_r²SCAN_eV": 3.68, "gap_between_the_same_states_with_bare_exchange_eV": 11.8, "band_gap_with_spin_orbit_eV": 5.18, "least_direct_gap_with_spin_orbit_eV": 5.31}, "ground_state": {"method": "r²SCAN+rVV10", "program": "dft", "energy_above_hull_meV_per_atom": 37, "band_gap_eV": 3.64, "band_gap_with_spin_orbit_eV": 3.6, "magnetic_order": "none"}, "notes_on_the_results": {"notes": ["G₀W₀ starts from r²SCAN without rVV10, whose gap on this structure is 3.66 eV.", "On 24 k-points, with the screening and the empty bands cut off at 100 eV, G₀W₀'s gap is an unconverged 5.07 eV. Extrapolating the mesh, from 12 and 24 points, changes that by −0.03 eV. Extrapolating the basis, by runs with harder PAW files and cutoffs of up to 260 eV on a coarser mesh, and by a remainder that is fitted to higher cutoffs in small cells, changes it by +0.18 eV. An edge lies between the mesh's points, where the correction is interpolated. The numerical error is about ±0.07 eV, mostly from the basis."]}, "run_times": {"this_property": ["G₀W₀@r²SCAN quasiparticle energies with their ground state, 4 runs (20 atoms): from 18 s (2 k-points, 774 bands, 100 eV screening cutoff) to 81 s (12 k-points, 774 bands, 100 eV screening cutoff) on 4 vCPUs (AMD EPYC), summing to 3.2 min.", "G₀W₀@r²SCAN quasiparticle energies with their ground state, 2 runs (20 atoms): 40 s (24 k-points, 774 bands, 100 eV screening cutoff) and 62 s (2 k-points, 2,959 bands, 260 eV screening cutoff) on 16 vCPUs (AMD EPYC).", "r²SCAN+rVV10 single point with band energies, 2 runs (20 atoms, 45 k-points): 14 s (bands at 10 k-points) and 15 s (bands at 1 k-point) on 4 vCPUs (AMD EPYC).", "r²SCAN single point, 2 runs (20 atoms): 11 s (45 k-points) and 34 s (144 k-points) on 4 vCPUs (Intel Xeon).", "r²SCAN single point with band energies, 2 runs (20 atoms, 45 k-points): 14 s (bands at 47 k-points) and 17 s (bands at 64 k-points) on 16 vCPUs (AMD EPYC).", "r²SCAN single point with band energies, 2 runs (20 atoms, 45 k-points): 13 s (bands at 1 k-point) and 23 s (bands at 10 k-points) on 4 vCPUs (AMD EPYC).", "r²SCAN+SOC single point with band energies (20 atoms, 45 k-points, with a search for the band edges over many further k-points): 27 s on 16 vCPUs (AMD EPYC).", "Together these used 63 vCPU-minutes."]}}